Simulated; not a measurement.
{"formula": "BaF4", "space_group": "P2_1/m", "property": "surface energy and band edges", "of": {"face": "(1 0 1)", "termination": "2 F, with Ba at 1.02 Å beneath it as cut"}, "method": {"name": "r²SCAN on a slab", "program": "dft"}, "notes": ["The cut breaks 10.5 Ba–F (2.67 to 2.68 Å) and 5.2 F–F (1.60 Å) bonds per nm², for the two new faces together.", "The slab is bare and stoichiometric. A learned potential (PET-OMat) chose its cut and starting positions, from which r²SCAN relaxed it.", "The remaining notes are on the crystal's structure and ground state.", "The gap of a halide in r²SCAN is typically 25 to 35% too narrow, by our tests."], "caution": "Some of these results are doubtful; see the notes after them.", "values": {"surface_energy_J_per_m2": null, "ionisation_energy_eV": null, "electron_affinity_eV": null}, "structure": {"cell": {"a": 4.569, "b": 4.696, "c": 6.552, "beta": 92.22}, "sites": [["Ba", "2e", 0.2491, 0.25, 0.2516], ["F", "2e", 0.1072, 0.25, 0.6792], ["F", "2e", 0.3976, 0.25, 0.8244], ["F", "2e", 0.7352, 0.25, 0.4928], ["F", "2e", 0.7657, 0.25, 0.0082]], "relaxed_in": "r²SCAN", "starting_structure": "a calculated one from the Open Quantum Materials Database", "slab": {"atoms": 30, "thickness_A": 11.0, "surface_cell": {"a": 4.7, "b": 8.13, "gamma": 90.0}}}, "ground_state": {"method": "r²SCAN", "program": "dft", "energy_above_hull_meV_per_atom": 12, "magnetic_order": "none"}, "notes_on_the_results": {"notes": ["More than 3.5 Å below the face, neighbouring atoms move 1.8 Å against each other as the slab relaxes, so it may no longer be a piece of this crystal. So its figures are unreliable, and none is given as a value.", "The remaining notes are on the crystal's structure and ground state.", "The crystal's structure is within 0.1 Å of space group R-3m.", "The crystal's relaxation began in space group P-1 with 10 atoms in the primitive cell, and ended within 0.03 Å of the higher symmetry of space group P2_1/m."], "on_the_method": {"known_error": "None applies, since it gives no value."}}, "run_times": {"this_property": ["The learned potential PET-OMat, first guess at the structure, which DFT may not use (10 atoms): 8 s on 4 vCPUs (AMD EPYC).", "The learned potential PET-OMat, screening and relaxations of candidate slabs, 3 runs (at most 128 atoms): from 74 s (1 face) to 7.2 min (13 faces) on 16 vCPUs (Intel Xeon), summing to 9.9 min.", "r²SCAN relaxation in a fixed cell, 7 runs (cell with vacuum): from 17 s (30 atoms, 8 k-points, 9 steps) to 70 s (30 atoms, 8 k-points, 43 steps) on 16 vCPUs, summing to 3.8 min.", "r²SCAN single point, 8 runs: from 5 s (10 atoms, 240 k-points) to 34 s (50 atoms, 20 k-points, cell with vacuum) on 16 vCPUs, summing to 1.9 min.", "r²SCAN single point, 6 runs: from 9 s (10 atoms, 105 k-points) to 24 s (30 atoms, 6 k-points, cell with vacuum) on 4 vCPUs (Intel Xeon), summing to 1.7 min.", "r²SCAN single point with band energies, 3 runs (50 atoms, bands at 29 k-points, cell with vacuum): from 27 s (20 k-points) to 51 s (15 k-points) on 16 vCPUs, summing to 2.0 min.", "r²SCAN single point with band energies, 2 runs (10 atoms, bands at 1 k-point): 9 s (60 k-points) and 10 s (64 k-points) on 4 vCPUs (Intel Xeon).", "HSE06 single point with band energies (10 atoms, 64 k-points, bands at 8 k-points): 17 s on 16 vCPUs (AMD EPYC).", "HSE06 single point, 3 runs (30 atoms, 6 k-points, cell with vacuum): 18 to 48 s each on 16 vCPUs (Intel Xeon), summing to 1.8 min.", "Together these used 5.4 vCPU-hours.", "These runs were for 4 cuts of its faces together."]}}